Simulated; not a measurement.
{"formula": "Li6UTi2N6", "space_group": "P-31m", "property": "orbital make-up of the electronic states", "method": {"name": "r²SCAN, with Löwdin's projections of the states", "program": "our DFT code", "known_error": "In our tests on 61 crystals, our DFT code and VASP agreed within 0.05 eV on a centre and 1 point on a share nine times in ten, but another choice of orbitals often changes a share by 10 to 60% of itself, and typically moves a centre by 0.1 eV, or by 0.3 for an early metal's d and 0.7 for a metal's p."}, "notes": ["Our DFT code projects the states on free atoms' orbitals, made orthogonal by Löwdin's method, and our own script averages over energy, so counts and shares are approximate.", "A shell's centre is the mean energy of the middle 80% of its filled states, over all its element's atoms, and its marks are the means around their 10% and 90% points. Its count includes its share of the bonds, so a formally empty shell has one too.", "What a shell has below the lowest energy that is counted, as in the 2s bands of N, O and F, is left out, so its count can be short.", "Energies are from the Fermi level, and states are counted down to −12 eV. A shell may have gaps between its marks, so its centre is a mean and needn't be a level. Weight in a distant band can pull a mark far out, and the centre too.", "In reality the 5f states of U are much changed by spin–orbit coupling and by correlation, which are left out, so their figures are only a rough guide.", "Densities of states are of both spins, and are converged to about 5%, except beside narrow peaks and in dips. Those at the Fermi level are averaged over about 0.1 eV, so beside a steep edge they take in its tail.", "The rest of the states lies in shells that aren't named, such as most elements' outer s, or in no orbital, as between the atoms. Most metals' empty p shells aren't projected on, so their neighbours' counts and shares take in part of that weight.", "The d shell of U is wide enough to take in part of the neighbours' states, so its weight in the filled states and at the Fermi level can be too high.", "The remaining notes are on the crystal's structure and ground state.", "A partly filled 5f shell has several states in r²SCAN, and a calculation can end in one that is up to 0.1 eV per atom above the lowest, with another gap and another ranking of the magnetic orders. In our tests, r²SCAN's volumes for metals with moments on uranium ran from 4% too small to 7% too large. In our tests against measurement, r²SCAN bound U₂N₃ too strongly, by 0.12 to 0.15 eV per atom, though it had UN's formation energy right.", "DFT can miss strong correlation in the 5f bands of uranium, so the real states at the Fermi level may be quite different.", "r²SCAN can give a metal moments that are too large, or that the real one lacks, and can choose the wrong order."], "caution": "The crystal's structure or ground state is in some doubt; see the notes after the results.", "structure": {"cell": {"a": 5.572, "c": 5.399}, "sites": [["Li", "6k", 0.3397, 0, 0.3788], ["U", "1a", 0, 0, 0], ["Ti", "2c", "1/3", "2/3", 0], ["N", "6k", 0.3393, 0, 0.7816]], "relaxed_in": "r²SCAN", "starting_structure": "a calculated one, made by putting other elements into a structure from the Materials Project or the Crystallography Open Database and relaxing it with the learned potential PET-OMat"}, "values": {"filled_shells": {"U 6d": {"electrons_per_atom": 2.0, "centre_eV": -5.03, "lower_mark_eV": -6.1, "upper_mark_eV": -3.5}, "U 5f": {"electrons_per_atom": 2.8, "centre_eV": -2.3, "lower_mark_eV": -4.6, "upper_mark_eV": -0.3}, "Ti 3d": {"electrons_per_atom": 2.3, "centre_eV": -3.74, "lower_mark_eV": -5.4, "upper_mark_eV": -0.2}, "N 2p": {"electrons_per_atom": 4.3, "centre_eV": -4.04, "lower_mark_eV": -5.6, "upper_mark_eV": -2.6}}, "states_at_the_fermi_level_per_eV_per_atom": 0.15, "mean_states_per_eV_per_atom_in_ranges_from_the_fermi_level": {"−1.5 to 0 eV": 0.089, "−0.3 to 0 eV": 0.22, "0 to 0.3 eV": 0.34, "0 to 1.5 eV": 0.57}, "shares_at_the_fermi_level_percent": {"Ti 3d": 62, "U 5f": 21, "N 2p": 10, "U 6d": 3, "the rest": 4}, "states_at_the_fermi_level_per_eV_per_atom_of_its_element": {"U 6d": 0.064, "U 5f": 0.47, "Ti 3d": 0.68, "N 2p": 0.036}}, "ground_state": {"method": "r²SCAN", "program": "our DFT code", "energy_above_hull_meV_per_atom": 67, "magnetic_order": "antiferromagnetic"}, "notes_on_the_results": {"notes": ["Within 1.5 eV of the Fermi level the density of states, per eV and atom and averaged over about 0.1 eV, is highest (0.98) at +1.35 eV. Unaveraged, it is under 0.002, as in a gap or a very light band, from about −1.98 to −0.68 eV.", "The remaining notes are on the crystal's structure and ground state.", "The ground state's moments on uranium are the spins alone, without the orbital moments that spin–orbit coupling brings. The real moments on uranium, and their order, may be quite different, and in many such metals they vanish.", "The Ti ions lie on a symmetry axis and, by a rough count from the net moment, may have their d level partly filled, and no run started from a Jahn–Teller distortion that alternates from ion to ion. So r²SCAN could have missed a gap that needs such a distortion, or an order of the orbitals or charges.", "The ground state's bands, in r²SCAN, touch or overlap only slightly, and that functional can close a real gap.", "Spin–orbit coupling takes the ground state's density of states at the Fermi level from 0.15 to 0.20 per eV per atom."]}, "run_times": {"this_property": ["Our DFT code, r²SCAN single point with density of states (30 atoms, 256 k-points, 1,176-point k-mesh for the density of states, spin-polarised): 2.4 min on 16 vCPUs (Intel Xeon)."]}}